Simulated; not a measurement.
{"title": "Dissociative adsorption, on bare Ni(111): SiMe₃(NMe₂) dissociates at its bond to NMe₂", "sort": "dissociative adsorption", "process": "Steps of this sort occur in an inhibitor's adsorption for area-selective deposition. These molecules and this surface are one of many combinations that were calculated for comparison, and need not be a working process.", "equation": "SiMe₃(NMe₂) → SiMe₃* + NMe₂*", "notation": "A star marks what is bound to the surface. Me is methyl and NMe₂ is dimethylamido.", "surface": "bare Ni(111)", "molecules": ["SiMe₃(NMe₂), (dimethylamino)trimethylsilane (DMATMS)"], "series": [{"series": "on several surfaces: SiMe₃(NMe₂) dissociates at its bond to NMe₂", "what_changes": "the surface", "here": "bare Ni(111)"}], "method": {"slab": "The slab was cut from the bulk crystal, with 4 atomic layers. The lowest 2 are held at the bulk's places. The cell has r²SCAN+rVV10's own lattice constants. For this record DFT relaxed all but the 32 held atoms of the slab's 64 (Ni₆₄), in a periodic cell of 9.80 by 9.80 Å at 120° (0.83 nm²) that is 25 Å high.", "dft": "Plane-wave PAW DFT in our DFT code, with a cutoff of 510 eV (around which the plane waves fade out), a 3×3 mesh of k-points shifted from Γ by 0.5 and 0.5 of a step, Gaussian smearing of 0.2 eV and a dipole correction. Each gas is one molecule in a box, at the same cutoff. Structures were converged on r²SCAN+rVV10's own forces, to 0.03 eV/Å unless a doubt says otherwise, by our optimiser, in which a learned potential only chooses the next point. Each energy is then a single point with a search for lower electronic states, magnetic ones included. That search keeps the metal's magnetic order.", "search": "Paths were searched with the potential PET-MAD (PET-MAD-S 1.6, learned from r²SCAN without spin), with D3(BJ) added. From 3 choices of reacting atoms it relaxed 336 poses with the bonds half made, tried to climb from 57 of them to saddles, and drove the bonds from 78 other starts, and found 3 paths, repeats included. The choices were of these sorts: over one Ni atom; with the molecule's Si brought to a Ni atom bonded to nine Ni, and its N to a Ni atom bonded to nine Ni; with only the ligand brought to a Ni atom bonded to nine Ni. A second learned potential made 176 further searches for saddles and relaxed 200 poses of the adsorbed gas. 6 of the lowest paths were then tried in DFT. The record gives one that runs downhill from the gas if there is one, and otherwise the lowest, preferring those without side reactions. Each saddle has a negative curvature in DFT, and was followed down on both sides. A lower path, or another reaction altogether, may exist. Any barrier between the gas and the path's start wasn't searched for in DFT.", "zero_point_terms": "They are harmonic, from the vibrations of 8 atoms at and around the reacting bonds, with all the others held. Each is for r²SCAN+rVV10's own states, and needn't suit a method whose value is between others. None is given for a value whose free molecule isn't wholly among those atoms. ", "warnings": "The optimiser's points go through the program's interface for dynamics, which can warn of a trajectory's energy whenever the search jumps to an unrelated structure. A real change of electronic state at a given structure shows against its single point, and is then listed as a doubt."}, "known_errors": ["This sort of step missed our check against measurements. Against 10 barriers from the gas to the dissociation of H₂, CH₄ and NH₃ on elemental metals, derived from experiments, r²SCAN+rVV10 was off by 0.34 eV on average (55% of their mean size), and too low in 9. Of 24 differences over 0.3 eV between those cases, r²SCAN+rVV10 had the right sign in 24, and was off by 0.26 eV (35%) on average. Most of the references are for a rigid face, where ours relaxes. That of H₂ on Ru is on the way in from the gas, where ours is a later saddle. No precursor was checked.", "In 97 random steps of this kind, searched with one potential, a second search with twice the tries found a path more than 0.1 eV lower, or one with no barrier, in 16, where barriers averaged 0.9 eV. Three slower ones hadn't ended, and neither search can find a mechanism that wasn't among its routes.", "On our structures, mostly of non-metals, VASP's single points repeated 133 of r²SCAN+rVV10's barriers to 0.008 eV on average (1% of their mean size), and 159 reaction energies to 0.012 eV (1%). A finer k-mesh moved such values by under 0.01 eV on average (under 1%), and by 0.17 eV at most.", "Energies are electronic ones, extrapolated to no smearing, with no zero-point, thermal or entropy terms and no spin–orbit coupling. They hold for this slab and coverage, and the slab's size wasn't varied for this case."], "doubts": ["Some of these results are doubtful; see the notes after them."], "reacting_bonds": {"site_and_mechanism": "with only the ligand brought to a Ni atom bonded to nine Ni", "bonds_to_break": ["Si65–N79"], "pairs_that_the_search_drew_together": ["N79–Ni51"]}, "outcome": "One saddle was found on the path.", "values": [{"quantity": "barrier, for a part of the step", "definition": "The energy of the saddle less that of the path's start.", "eV": {"r²SCAN+rVV10": 0.97, "rev-vdW-DF2": 0.97, "RPBE": 1.38}, "agreement": "The slab's 2 methods with dispersion span 0.00 eV, or 0% of r²SCAN+rVV10's value.", "zero_point_term_to_add_eV": {"r²SCAN+rVV10": -0.04}}, {"quantity": "saddle's energy from the gas, for a part of the step", "definition": "The energy of the saddle less that of the reactants apart. It's negative where the saddle lies below the gas's level.", "eV": {"r²SCAN+rVV10": -0.21, "rev-vdW-DF2": 0.03, "RPBE": 2.05}}, {"quantity": "reverse barrier, for a part of the step", "definition": "The energy of the saddle less that of the path's end.", "eV": {"r²SCAN+rVV10": 1.04, "rev-vdW-DF2": 0.94, "RPBE": 0.94}, "agreement": "The slab's 2 methods with dispersion span 0.10 eV, or 10% of r²SCAN+rVV10's value.", "zero_point_term_to_add_eV": {"r²SCAN+rVV10": -0.02}}, {"quantity": "largest rise", "definition": "Each method's own largest rise from one state to a later one, between the reactants and the products, among the states that it calculated. In r²SCAN+rVV10 it's from the path's start to the saddle.", "eV": {"r²SCAN+rVV10": 0.97, "rev-vdW-DF2": 0.97, "RPBE": 2.05}, "agreement": "The slab's 2 methods with dispersion span 0.00 eV, or 0% of r²SCAN+rVV10's value.", "zero_point_term_to_add_eV": {"r²SCAN+rVV10": -0.04}}, {"quantity": "adsorption energy", "definition": "The energy of the path's start less that of the reactants apart. It's negative where the gas binds, before it reacts. Only places near the reacting sites were searched.", "eV": {"r²SCAN+rVV10": -1.18, "rev-vdW-DF2": -0.94, "RPBE": 0.67}}, {"quantity": "reaction energy", "definition": "The energy of the path's end less that of the reactants apart. It's negative where the step releases energy. The product is the minimum in which this path ends, and may not be the lowest.", "eV": {"r²SCAN+rVV10": -1.25, "rev-vdW-DF2": -0.9, "RPBE": 1.11}}, {"quantity": "reaction energy to the lowest product found", "definition": "The same equation's energy, to the lowest product of a separate search over sites and conformers, which a learned potential proposed and DFT relaxed. No path to that product was calculated. This case's series take this value. Its route or site, before it relaxed: over one Ni atom. In it Si65 is bonded to C70, C74, C66 and Ni53; N79 is bonded to C78, C80, Ni50 and Ni51.", "eV": {"r²SCAN+rVV10": -1.4, "rev-vdW-DF2": -1.09, "RPBE": 0.79}}], "notes": ["Where two minima follow each other on the path, the saddle between them wasn't located. They can differ in conformation or in bonding.", "No rate is given, since the barrier or the vibrations that were calculated don't support one."], "states": {"about": "All of these are r²SCAN+rVV10's, unless a key names another method. An atom's number is its place in the cell, and a bonded neighbour is any atom within about 1.3 times the sum of the covalent radii, which at a saddle can be a mere contact. Energies count from the surface before the step, with any arriving gas far away. An imaginary wavenumber is from DFT's curvature along a direction that the optimiser's model gave, so its size is a lower limit. Atoms' moments are Hirshfeld's. Where a molecule has no bound empty level, its LUMO is a state of its box. A d band's centre is taken from 10 eV below the Fermi level to 5 eV above. The dipole is the whole cell's, and is positive where its positive end is on top.", "in_order": [{"state": "the surface before the step", "is": "a minimum", "bonded_neighbours_Å": {"Ni51": "9 Ni at 2.44 to 2.45"}, "bader_charges_e": {"Ni51": -0.03}, "moments_muB": {"cell": 50.64, "Ni51": 0.81}, "work_function_eV": 4.99, "d_band_centres_from_the_fermi_level_eV": {"Ni51": -1.93}, "cell's_moment_by_method_muB": {"r²SCAN+rVV10": 50.6, "rev-vdW-DF2": 41.1, "RPBE": 41.9}, "dipole_e_Å": 0.0}, {"state": "the arriving gas", "is": "a molecule of SiC₅H₁₅N", "lengths_Å": {"Si65–N79": 1.73}, "bonded_neighbours_Å": {"Si65": "N79 1.73, C70 1.87, C66 1.87, C74 1.88", "N79": "C80 1.45, C78 1.45, Si65 1.73"}, "bader_charges_e": {"Si65": 3.02, "N79": -1.51}, "homo_lumo_gap_eV": {"r²SCAN+rVV10": 4.76}}, {"state": "the path's start", "is": "a minimum", "energy_eV": -1.18, "lengths_Å": {"Si65–N79": 1.81, "N79–Ni51": 2.2}, "bonded_neighbours_Å": {"Ni51": "N79 2.20, 9 Ni at 2.48 to 2.63", "Si65": "N79 1.81, C66 1.86, C70 1.86, C74 1.88", "N79": "C78 1.48, C80 1.48, Si65 1.81, Ni51 2.20"}, "bader_charges_e": {"Ni51": 0.18, "Si65": 2.98, "N79": -1.41, "sum over the atoms from the gas": 0.01}, "moments_muB": {"cell": 50.24, "Ni51": 0.86, "Si65": 0.0, "N79": 0.03}, "work_function_eV": 3.44, "dipole_e_Å": 0.71}, {"state": "the saddle", "is": "a saddle", "energy_eV": -0.21, "lengths_Å": {"Si65–N79": 1.85, "N79–Ni51": 2.03}, "imaginary_wavenumber_per_cm": 194, "bonded_neighbours_Å": {"Ni51": "N79 2.03, 9 Ni at 2.46 to 2.58", "Si65": "N79 1.85, C70 1.88, C74 1.90, C66 2.02, Ni56 2.50", "N79": "C78 1.47, C80 1.48, Si65 1.85, Ni51 2.03"}, "bader_charges_e": {"Ni51": 0.17, "Si65": 2.73, "N79": -1.39, "sum over the atoms from the gas": -0.04}, "moments_muB": {"cell": 49.76, "Ni51": 0.75, "Si65": -0.02, "N79": 0.02}, "work_function_eV": 3.45, "dipole_e_Å": 0.71, "other_bonds_since_the_reactants": "Ni56–Si65 and Ni56–C66 formed"}, {"state": "intermediate 1", "is": "a minimum", "energy_eV": -1.05, "lengths_Å": {"Si65–N79": 1.82, "N79–Ni51": 2.1}, "other_bonds_since_the_reactants": "Ni51–Si65, Ni56–Si65, Ni56–C66, Ni57–C66, Ni57–H67 and Ni60–C66 formed, and Si65–C66 parted"}, {"state": "the path's end", "is": "a minimum", "energy_eV": -1.25, "lengths_Å": {"Si65–N79": 5.39, "N79–Ni51": 1.96}, "bonded_neighbours_Å": {"Ni51": "N79 1.96, 9 Ni at 2.41 to 2.53", "Si65": "C74 1.88, C66 1.88, C70 1.89, Ni58 2.25", "N79": "C78 1.46, C80 1.46, Ni56 1.96, Ni51 1.96"}, "bader_charges_e": {"Ni51": 0.18, "Si65": 2.43, "N79": -1.07, "sum over the atoms from the gas": -0.15}, "moments_muB": {"cell": 49.72, "Ni51": 0.72, "Si65": -0.03, "N79": 0.09}, "work_function_eV": 3.99, "dipole_e_Å": 0.46, "other_bonds_since_the_reactants": "Ni56–N79 and Ni58–Si65 formed"}]}, "structures": {"about": "Positions in Å of the reacting groups and the atoms that hold them, with the vacuum along +z. The slab is periodic in its plane, so two bonded atoms may be printed a cell apart. The minima and saddles are r²SCAN+rVV10's.", "the path's start": "Ni51 2.46 1.41 12.26; Ni56 3.69 3.54 11.98; Ni58 3.67 7.77 11.96; Si65 2.51 2.65 15.45; C66 4.00 3.68 15.04; H67 3.88 4.26 14.11; H68 4.15 4.41 15.84; H69 4.92 3.10 14.94; C70 0.92 3.59 15.27; H71 1.04 4.59 15.69; H72 0.09 3.11 15.80; H73 0.60 3.72 14.22; C74 2.68 2.15 17.25; H75 1.93 1.43 17.59; H76 2.56 3.05 17.86; H77 3.67 1.74 17.48; C78 3.59 0.27 14.79; N79 2.44 1.14 14.45; C80 1.21 0.39 14.78; H81 4.53 0.77 14.58; H82 3.55 -0.65 14.20; H83 3.56 -0.02 15.85; H84 0.32 0.97 14.50; H85 1.17 0.15 15.85; H86 1.19 -0.56 14.23", "the saddle": "Ni51 2.46 1.39 12.18; Ni56 3.68 3.52 12.29; Ni58 3.68 7.78 11.95; Si65 2.93 2.94 14.60; C66 4.19 4.47 14.20; H67 4.07 5.37 13.55; H68 3.78 4.91 15.12; H69 5.24 4.24 14.39; C70 1.30 3.78 15.02; H71 1.44 4.86 15.09; H72 0.93 3.41 15.98; H73 0.50 3.63 14.28; C74 3.78 2.65 16.28; H75 3.23 1.91 16.87; H76 3.82 3.57 16.85; H77 4.81 2.29 16.18; C78 3.55 0.23 14.62; N79 2.51 1.19 14.20; C80 1.23 0.74 14.79; H81 4.54 0.57 14.33; H82 3.36 -0.75 14.15; H83 3.52 0.07 15.71; H84 0.41 1.36 14.43; H85 1.27 0.79 15.88; H86 1.04 -0.29 14.48", "the path's end": "Ni51 2.48 1.42 12.10; Ni56 3.68 3.51 12.10; Ni58 3.68 7.77 12.01; Si65 3.69 7.79 14.25; C66 5.17 8.69 14.99; H67 5.10 9.74 14.72; H68 5.13 8.62 16.09; H69 6.13 8.31 14.65; C70 2.21 8.66 15.06; H71 2.15 9.71 14.78; H72 2.33 8.60 16.14; H73 1.26 8.18 14.79; C74 3.64 6.07 15.02; H75 2.68 5.62 14.77; H76 3.72 6.15 16.11; H77 4.43 5.40 14.66; C78 4.18 1.83 14.44; N79 3.12 2.44 13.64; C80 2.17 3.01 14.60; H81 4.97 1.36 13.84; H82 3.78 1.03 15.08; H83 4.68 2.58 15.07; H84 1.32 3.50 14.09; H85 2.66 3.75 15.23; H86 1.77 2.22 15.25"}, "notes_on_the_results": {"doubts": ["Si65–N79 parted between intermediate 1 and the path's end, where no saddle was located, so the saddles given are those of other parts of the step.", "By intermediate 1, Ni51–Si65, Ni56–Si65, Ni56–C66, Ni57–C66 and Ni60–C66 formed, and Si65–C66 parted too. The equation doesn't show that, and the energies include it.", "Another proposed path, which might be lower, came to nothing in DFT. It reacted in another way first.", "At the saddle none of the step's own bonds is clearly forming or breaking: each is either well beyond a bond's length or little changed by the unstable mode, in which H67 moves most. So it's either a very loose saddle or that of another motion on the way, such as a group's turning. Values that rest on it are this path's, and a better path may lie lower."]}, "run_times": ["search for the step's paths with the learned potential PET-MAD and D3(BJ), 2 runs (86 atoms): 6,057 to 16,233 s each on 16 vCPUs (AMD EPYC, Intel Xeon).", "first guesses at the step's saddles with the learned potential PET-MAD and D3(BJ), 2 runs (86 atoms): 425 to 500 s each on 16 vCPUs (AMD EPYC).", "searches for saddles and their ends with a learned potential, and not DFT, 6 runs (86 atoms): 24 to 369 s each on one shared H100.", "turning groups about their bonds, with no energies, 2 runs: 2 to 3 s each on 4 vCPUs (AMD EPYC).", "relaxations with a learned potential, and not DFT, 3 runs (86 atoms): 29 to 48 s each on one shared H100.", "checks of the proposed structures with the learned potential PET-MAD and D3(BJ), 3 runs (86 atoms): 16 to 135 s each on 8 vCPUs (AMD EPYC, Intel Xeon).", "r²SCAN+rVV10 relaxation in our DFT code, with the learned potential PET-MAD choosing the steps, 13 runs (64 to 86 atoms): 522 to 1,952 s each on 16 vCPUs (AMD EPYC, Intel Xeon).", "r²SCAN+rVV10 single point in our DFT code, with a search for lower electronic states, 17 runs (64 to 86 atoms): 364 to 1,858 s each on 16 vCPUs (AMD EPYC, Intel Xeon, Intel Xeon 6975P-C).", "r²SCAN+rVV10 relaxation of a molecule in our DFT code, with the learned potential PET-MAD choosing the steps (22 atoms): 36 s on 8 vCPUs (AMD EPYC).", "r²SCAN+rVV10 single point of a molecule in our DFT code, with a search for lower electronic states (22 atoms): 35 s on 8 vCPUs (AMD EPYC).", "r²SCAN+rVV10 search for saddles and their ends in our DFT code, with the learned potential PET-MAD choosing the steps, 2 runs (86 atoms): 35,953 to 54,234 s each on 16 vCPUs (AMD EPYC, Intel Xeon).", "search for the lowest product with the learned potential PET-MAD and D3(BJ) (86 atoms): 431 s on 16 vCPUs (AMD EPYC).", "rev-vdW-DF2 single point of a molecule in our DFT code, with a search for lower electronic states (22 atoms): 20 s on 8 vCPUs (AMD EPYC).", "RPBE single point of a molecule in our DFT code, with a search for lower electronic states (22 atoms): 12 s on 8 vCPUs (AMD EPYC).", "rev-vdW-DF2 single point in our DFT code, with a search for lower electronic states, 4 runs (64 to 86 atoms): 157 to 284 s each on 16 vCPUs (AMD EPYC, Intel Xeon).", "RPBE single point in our DFT code, with a search for lower electronic states, 4 runs (64 to 86 atoms): 160 to 459 s each on 16 vCPUs (AMD EPYC, Intel Xeon).", "r²SCAN+rVV10 force constants by finite differences in our DFT code, 7 runs (64 to 86 atoms): 507 to 5,293 s each on 16 vCPUs (AMD EPYC, Intel Xeon).", "r²SCAN+rVV10 force constants by finite differences in our DFT code (22 atoms): 260 s on 8 vCPUs (AMD EPYC).", "rev-vdW-DF2 single points on 3 structures in our DFT code, with a search for lower electronic states (86 atoms): 727 s on 16 vCPUs (Intel Xeon).", "RPBE single points on 3 structures in our DFT code, with a search for lower electronic states (86 atoms): 894 s on 16 vCPUs (Intel Xeon)."]}